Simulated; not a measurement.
{"step": "Mo(NH3)Cl4* → Mo(HCl)(NH2)Cl3*", "face": "β-Mo₂N(001)", "about": "Part of a network of reactions for the thermal atomic layer deposition of Mo2N on itself. The slab was cut from the crystal at rev-vdW-DF2's lattice (a = 4.244, c = 7.987 Å), and is 10.3 Å thick, with its lowest 67% of atoms held and Mo and N outermost. In rev-vdW-DF2 it had the lowest surface energy of 12 endings with the film's own formula, of 8 low-index faces that aren't polar, each in its smallest cell. In rev-vdW-DF2's tests of this slab with Cl, CO and an adatom, a finer k-mesh than the energies' moved an energy of adsorption by up to 0.03 eV (1.3%), a wider cell (where the site was the same) by 0.01 eV (0.4%), and more held layers by 0.01 eV (0.6%), where the percentages are of those energies' mean size. In rev-vdW-DF2 3.5% of the bulk crystal's phonon modes are imaginary, down to 125i cm⁻¹, so it may distort, though this slab didn't. By that functional's static energies this ending would take up more N wherever the film is stable, so a lone fragment here binds to a face that would probably be partly covered. Vibrations are taken on a rigid slab, so by the reduced mass the stretch of a bond to one of its N, other than H's, can be a quarter or more too low. The film is taken to be this form of the crystal, though it may grow in another, or be amorphous.", "method": "Plane-wave PAW DFT in our DFT code. rev-vdW-DF2 made the structures and vibrations, from starts that learned potentials proposed, and r²SCAN+rVV10, optB88-vdW and RPBE are single points on those structures. optB88-vdW is close kin to rev-vdW-DF2, so their agreement shows little, and RPBE has no dispersion, so it binds large fragments too weakly. A star marks what is adsorbed. Each fragment is alone in its cell on a clean face, where a film that grows is crowded and rough. Energies are electronic, with no zero-point energy unless they say so. The slab is Mo72N36, with its lowest 72 atoms held, in a cell of 1.08 nm² by 27.5 Å, with a dipole correction. Its k-mesh is 2×2 shifted for structures and 3×3 shifted for energies, which are extrapolated from a Gaussian smearing of 0.2 eV. Each energy had a search for lower electronic states. rev-vdW-DF2's also tested for a magnet, and the other methods have spin only where it found one. Wavenumbers are with the slab held still, so by the reduced mass the stretch of a bond to one of its atoms is too low, by up to about half where that atom is much the lighter. Reactants and products are each at their lowest found, and apart, from runs that aren't among those timed here. Atoms count as bonded within 1.22 times the sum of their covalent radii plus 0.1 Å, and hollows of different stacking aren't told apart.", "search": "The learned potential PET-MAD began 18 scans and 40 guesses with the bonds half made, and refined the lowest, which it also tried at 24 other places. Another learned potential climbed from 32 copies of the lowest tops. DFT tried 2 of the lowest paths, and a lower one may exist. Moves between sites and conformers are taken to be faster than the step. One calculator jumped between all these structures, which is the likely cause of any warning on its trajectory's energy.", "known_errors": ["Against 15 barriers of small molecules on Ru, Rh, Ir and NiAl, derived from measurements (three are those of functionals that match molecular beams, one of them RPBE), the mean absolute error was 0.41 eV (46% of the mean size) in rev-vdW-DF2, 0.50 (55%) in r²SCAN+rVV10, 0.35 (39%) in optB88-vdW and 0.16 (18%) in RPBE. On average rev-vdW-DF2 put the 7 from the gas 0.56 eV (77%) too low, the 5 splittings on the surface 0.29 eV (31%) too low and the 3 recombinations 0.28 eV (22%) too high. In rev-vdW-DF2, 29 differences between them of over 0.2 eV (0.87 on average) were 58% off, and 86% had the right sign. So rev-vdW-DF2 missed our pass mark (0.2 eV and 25%, with differences under 50% off and 85% right in sign). RPBE met it. Trends between faces are barely tested. No measured case had a halogen, a precursor or a large ligand, or was on Mo or a silicide.", "In all 26 whole reactions that were checked against tabulated enthalpies (of metal halides, carbonyls and RuO₄), all four methods put the way from the gaseous precursor to the film too far uphill, by a mean 1.6 to 1.9 eV a molecule (47% to 57% of the mean size). Their spread doesn't show this error, and how it's shared among the steps is unknown.", "A random 162 steps were searched again on PET-MAD alone, about three times as hard and from another seed. In rev-vdW-DF2 its top was over 0.1 eV lower (about 14% of a typical barrier) in 24, and that much higher in 11. Only 10 of the lower ones were converged saddles that lead to the products, and those were at most 0.5 eV lower.", "As a test of the program alone, VASP made r²SCAN+rVV10 single points on the same structures for 1099 steps of smaller fragments without spin. Its barriers differed from our DFT code's by a mean 0.004 eV (0.6% of their mean size), and by at most 0.03."], "outcome": "The top is a saddle that was converged on DFT's forces, with a negative curvature along its mode. DFT relaxations from its two sides gave the structures before and after it. Those could stop at 0.05 eV/Å, so either may be a shelf and no true minimum.", "top_above_the_reactants_eV": {"rev-vdW-DF2": 1.37, "r²SCAN+rVV10": 1.49, "optB88-vdW": 1.42, "RPBE": 1.42, "range": "0.12 eV, 8% of their mean size (0.12 eV without RPBE)"}, "reaction_energy_eV": {"rev-vdW-DF2": 1.17, "r²SCAN+rVV10": 1.29, "optB88-vdW": 1.19, "RPBE": 1.18, "range": "0.12 eV, 10% of their mean size (0.12 eV without RPBE)", "signs": "agree"}, "rates": {"about": "By transition-state theory, at kT/h over the highest in free energy of the top and the two sides, with no tunnelling, diffusion or count of equivalent paths. Where two fragments meet, a constant is per site, and is to be multiplied by both coverages. The adsorbate's atoms vibrate harmonically on a rigid slab, with imaginary modes and those under 50 cm⁻¹ raised to that, which understates the entropy of what is loosely bound.", "°C": [200, 300, 400], "forward": {"rev-vdW-DF2_zero_point_change_to_the_top_eV": -0.17, "rev-vdW-DF2_prefactor_over_the_top_at_300_°C_per_s": "1.1e+12", "log10_rate_constant_per_s": {"rev-vdW-DF2": [-0.7, 1.5, 3.1], "r²SCAN+rVV10": [-2.1, 0.4, 2.1], "optB88-vdW": [-1.3, 1.1, 2.7], "RPBE": [-1.3, 1.1, 2.7], "range": [1.4, 1.1, 1.0], "range_without_RPBE": [1.4, 1.1, 1.0]}}, "backward": {"rev-vdW-DF2_zero_point_change_to_the_top_eV": -0.03, "rev-vdW-DF2_prefactor_over_the_top_at_300_°C_per_s": "8.1e+11", "log10_rate_constant_per_s": {"rev-vdW-DF2": [10.2, 10.5, 10.7], "r²SCAN+rVV10": [10.1, 10.4, 10.6], "optB88-vdW": [9.9, 10.2, 10.4], "RPBE": [9.8, 10.1, 10.4], "range": [0.4, 0.4, 0.3], "range_without_RPBE": [0.3, 0.3, 0.3]}}}, "in_rev-vdW-DF2": {"apart": {"Mo(NH3)Cl4*": "Mo to 4 Mo; Cl to 1 Mo (×4)", "Mo(HCl)(NH2)Cl3*": "Mo to 4 Mo; Cl to 1 Mo (×3); N to 1 Mo"}, "along_the_path": {"before": {"eV_against_the_top_on_the_structures_mesh": -0.4, "parting_N6–H7_Å": 1.06, "forming_Cl2–H7_Å": 2.07, "bonded": "Mo to 4 Mo; Cl to 1 Mo (×3); N to 1 Mo"}, "top": {"eV_against_the_top_on_the_structures_mesh": 0.0, "parting_N6–H7_Å": 1.6, "forming_Cl2–H7_Å": 1.41, "bonded": "Mo to 4 Mo; Cl to 1 Mo (×3); N to 1 Mo"}, "after": {"eV_against_the_top_on_the_structures_mesh": -0.08, "parting_N6–H7_Å": 3.01, "forming_Cl2–H7_Å": 1.3, "bonded": "Mo to 4 Mo; Cl to 1 Mo (×3); N to 1 Mo"}}, "at_the_top": {"bonds_to_the_slab_Å": {"Mo1–Mo(s)": [2.81, 2.88, 2.94, 2.94], "Cl3–Mo(s)": [2.45], "Cl4–Mo(s)": [2.45], "Cl5–Mo(s)": [2.46], "N6–Mo(s)": [2.2]}, "own_bonds_Å": {"Mo1–Cl2": 2.69, "Mo1–Cl3": 2.42, "Mo1–Cl4": 2.42, "Mo1–Cl5": 2.45, "Mo1–N6": 2.18, "Cl2–H7": 1.41, "N6–H8": 1.03, "N6–H9": 1.03}, "bader_charge_e": -1.11, "bader_charges_e": {"Mo1": 1.06, "Cl2": -0.4, "Cl3": -0.55, "Cl4": -0.56, "Cl5": -0.57, "N6": -1.18, "H7": 0.36, "H8": 0.36, "H9": 0.36}, "work_function_eV": {"clean": 4.15, "with_it": 4.37}, "d_band_centre_of_the_bonded_atoms_when_clean_eV": -0.3, "moment_of_the_cell_μB": 0.59, "largest_move_of_a_slab_atom_Å": 0.15, "wavenumbers_cm-1": "204i 58 68 89 109 115 146 149 182 183 219 230 237 261 270 302 310 439 539 643 680 732 970 1480 1645 3286 3369", "structure_Å": "Mo1 0.00 0.00 1.79; Cl2 0.32 -0.32 4.44; Cl3 -1.69 -1.70 2.17; Cl4 1.72 1.67 2.16; Cl5 -1.70 1.72 2.23; N6 1.53 -1.55 2.03; H7 1.04 -1.05 3.47; H8 2.51 -1.35 2.26; H9 1.31 -2.52 2.27; Mo(s) 1.47 1.48 -0.27; Mo(s) -1.50 -1.48 -0.27; Mo(s) 1.41 -1.43 -0.17; Mo(s) -1.47 1.46 -0.20"}}, "doubts": ["Some of these results are doubtful; see the notes after them."], "notes_on_the_results": {"doubts": ["Mo(NH3)Cl4* has a moment in r²SCAN+rVV10 that differs from rev-vdW-DF2's by over 2 μB, so that energy may include the slab's own magnetism.", "Mo(HCl)(NH2)Cl3* has a moment in r²SCAN+rVV10 that differs from rev-vdW-DF2's by over 2 μB, so that energy may include the slab's own magnetism.", "The top has a moment in r²SCAN+rVV10 that differs from rev-vdW-DF2's by over 2 μB, so that energy may include the slab's own magnetism."]}, "run_times": ["a search for a fragment's poses with the learned potential PET-MAD (117 atoms): 1,794 s on 16 vCPUs (Intel Xeon).", "a search for a step's saddles with the learned potential PET-MAD (117 atoms): 2,212 s on 16 vCPUs (AMD EPYC).", "rev-vdW-DF2 search for a saddle and its ends in our DFT code, with the learned potential PET-MAD choosing the steps (117 atoms): 1,562 s on 16 vCPUs (AMD EPYC).", "rev-vdW-DF2 relaxation of a slab in our DFT code (108 atoms): 56 s on 16 vCPUs (AMD EPYC).", "rev-vdW-DF2 single point on a slab in our DFT code, with a search for lower electronic states, 2 runs (108 atoms): 31 to 1,487 s each on 16 vCPUs (AMD EPYC, Intel Xeon).", "r²SCAN+rVV10 single point on a slab in our DFT code, with a search for lower electronic states (108 atoms): 227 s on 16 vCPUs (AMD EPYC).", "optB88-vdW single point on a slab in our DFT code, with a search for lower electronic states (108 atoms): 95 s on 16 vCPUs (Intel Xeon).", "RPBE single point on a slab in our DFT code, with a search for lower electronic states (108 atoms): 122 s on 16 vCPUs (Intel Xeon).", "searches for saddles and their ends with a learned potential, and not DFT (117 atoms): 23 s on one shared H100.", "rev-vdW-DF2 single point on a slab in our DFT code, with a search for lower electronic states (117 atoms): 981 s on 32 vCPUs (Intel Xeon).", "r²SCAN+rVV10 single point on a slab in our DFT code, with a search for lower electronic states (117 atoms): 1,122 s on 32 vCPUs (Intel Xeon).", "optB88-vdW single point on a slab in our DFT code, with a search for lower electronic states (117 atoms): 580 s on 32 vCPUs (Intel Xeon).", "RPBE single point on a slab in our DFT code, with a search for lower electronic states (117 atoms): 431 s on 32 vCPUs (Intel Xeon).", "rev-vdW-DF2 force constants of an adsorbate by finite differences in our DFT code, 2 runs (117 atoms): 1,896 to 2,076 s each on 16 vCPUs (Intel Xeon)."]}